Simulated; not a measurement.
{"formula": "NiCu", "space_group": "R-3m", "property": "orbital make-up of the electronic states", "method": {"name": "r²SCAN, with Löwdin's projections of the states", "program": "our DFT code", "known_error": "In our tests on 61 crystals, our DFT code and VASP agreed within 0.05 eV on a centre and 1 point on a share nine times in ten, but another choice of orbitals often changes a share by 10 to 60% of itself, and typically moves a centre by 0.1 eV, or by 0.3 for an early metal's d and 0.7 for a metal's p."}, "notes": ["Our DFT code projects the states on free atoms' orbitals, made orthogonal by Löwdin's method, and our own script averages over energy, so counts and shares are approximate.", "A shell's centre is the mean energy of the middle 80% of its filled states, over all its element's atoms, and its marks are the means around their 10% and 90% points. Its count includes its share of the bonds, so a formally empty shell has one too.", "Energies are from the Fermi level, and states are counted down to −12 eV. A shell may have gaps between its marks, so its centre is a mean and needn't be a level. Weight in a distant band can pull a mark far out, and the centre too.", "Densities of states are of both spins, and are converged to about 5%, except beside narrow peaks and in dips. Those at the Fermi level are averaged over about 0.1 eV, so beside a steep edge they take in its tail.", "The rest of the states lies in shells that aren't named, such as most elements' outer s, or in no orbital, as between the atoms. Most metals' empty p shells aren't projected on, so their neighbours' counts and shares take in part of that weight."], "caution": "The crystal's structure or ground state is in some doubt; see the notes after the results.", "structure": {"cell": {"a": 2.481, "c": 12.243}, "sites": [["Ni", "3a", 0, 0, 0], ["Cu", "3b", 0, 0, 0.5]], "relaxed_in": "r²SCAN", "starting_structure": "a calculated one from the Materials Project"}, "values": {"filled_shells": {"Ni 3d": {"electrons_per_atom": 8.9, "centre_eV": -1.68, "lower_mark_eV": -3.8, "upper_mark_eV": -0.4}, "Cu 3d": {"electrons_per_atom": 9.8, "centre_eV": -2.92, "lower_mark_eV": -4.4, "upper_mark_eV": -1.2}}, "states_at_the_fermi_level_per_eV_per_atom": 0.58, "mean_states_per_eV_per_atom_in_ranges_from_the_fermi_level": {"−1.5 to 0 eV": 2.0, "−0.3 to 0 eV": 1.22, "0 to 0.3 eV": 0.53, "0 to 1.5 eV": 0.4}, "shares_at_the_fermi_level_percent": {"Ni 3d": 75, "Cu 3d": 10, "the rest": 16}, "states_at_the_fermi_level_per_eV_per_atom_of_its_element": {"Ni 3d": 0.86, "Cu 3d": 0.11}}, "ground_state": {"method": "r²SCAN", "program": "our DFT code", "energy_above_hull_meV_per_atom": 39, "magnetic_order": "antiferromagnetic", "kind_of_order_is_decided_in_this_method": false}, "notes_on_the_results": {"notes": ["Within 1.5 eV of the Fermi level the density of states, per eV and atom and averaged over about 0.1 eV, is highest (2.58) at −1.00 eV. Within 1.5 eV of the Fermi level it is lowest (0.30) at the upper end of that range.", "The remaining notes are on the crystal's structure and ground state.", "The magnetic order is undecided, since the lowest states are too close to rank with confidence. DFT often gives a metal weak moments that the real one lacks, so this one's may not be real."]}, "run_times": {"this_property": ["Our DFT code, r²SCAN single point with density of states (4 atoms, 16×16×16 k-mesh, 30×30×30 k-mesh for the density of states, spin-polarised): 34 s on 16 vCPUs (AMD EPYC)."]}}